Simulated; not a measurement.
{"formula": "Rb2TcIBr5", "space_group": "I4mm", "property": "magnetic ground state among collinear orders", "method": {"name": "r²SCAN+rVV10", "program": "dft", "known_error": "On insulators without a U in our tests, it told rightly whether a magnet has a net moment or is an antiferromagnet in 124 of 135, missed measured ordered moments by 0.4 μB on average, and gave an order to 9 of 22 that really have none. Its competing phases and elements may have used any of our builds. Put on one zero, their energies agreed within 0.13 meV per atom in nine of ten, but about one magnetic run in fifty ended in another state."}, "notes": ["The moments are spins alone, and a site's is that within a sphere whose radius is about 0.4 of its atom's shortest bond. That holds only a third to three quarters of a 4d or 5d ion's spin.", "A label such as Br2 counts that element's sites, in the structure's order.", "The values with spin–orbit coupling rest on a further run, with no atom moved and the spins started along c. All the others leave it out.", "Without a U, the gap in r²SCAN+rVV10 of a compound with moments on an open d shell can be several times too narrow.", "With spin–orbit coupling a gap in r²SCAN+rVV10 is usually too narrow, so it needn't be nearer the real one than the gap without."], "caution": "Some of these results are doubtful; see the notes after them.", "values": {"magnetic_order": "antiferromagnetic", "kind_of_order_is_decided_in_this_method": true, "net_moment_μB_per_formula_unit": 0.0, "site_moments_μB": {"Tc": [2.21, -2.21], "Br2": [0.03, -0.03]}, "with_spin_orbit": {"sizes_of_spin_moments_μB": {"Tc": 2.2}}, "without_it_on_the_same_k_points": {"sizes_of_spin_moments_μB": {"Tc": 2.21}}, "list_of_orders": [{"order": "the ground state's order (spins opposed in none of the Tc–Tc pairs at 7.47 Å and all at 7.49 Å)", "energy_meV_per_magnetic_atom": -13.9}, {"order": "spins opposed in all of the Tc–Tc pairs at 7.47 Å and half at 7.49 Å", "energy_meV_per_magnetic_atom": -11.9}, {"order": "spins opposed in half of the Tc–Tc pairs at 7.47 Å and half at 7.49 Å", "energy_meV_per_magnetic_atom": -9.5}, {"order": "parallel spins", "energy_meV_per_magnetic_atom": 0}]}, "structure": {"cell": {"a": 7.469, "c": 10.618}, "sites": [["Rb", "4b", 0, 0.5, 0], ["Tc", "2a", 0, 0, 0.2485], ["I", "2a", 0, 0, 0.5042], ["Br", "2a", 0, 0, 0.0092], ["Br", "8c", 0.2385, 0.2385, 0.2506]], "relaxed_in": "r²SCAN+rVV10", "starting_structure": "a calculated one from the Alexandria database"}, "ground_state": {"method": "r²SCAN+rVV10", "program": "dft", "energy_above_hull_meV_per_atom": 8}, "notes_on_the_results": {"notes": ["By their coarse meshes of k-points, the list's energies can be several meV off.", "Spins are parallel out to 7.47 Å, and opposed in all of the Tc–Tc pairs at 7.49 Å and in none at 10.56 Å. The spins form alternating (001) layers, 5.3 Å apart. With its spins parallel, the net moment is 3.00 μB per formula unit, which counts the spin outside the spheres too.", "This is the lowest state found from five collinear starts. The list's distances and energies, per Tc, are from rougher runs with fewer k-points, on the structure relaxed from parallel spins. With the full k-points, and relaxed only where that promised a gain, this state lies 13.8 meV per Tc below parallel spins. Relaxing this order promised next to no gain, so its structure is the one to which the parallel start relaxed. The list leaves out the state without moments, which lies at +1444."]}}